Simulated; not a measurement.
{"film": "amorphous In–Ga–Zn oxide (In:Ga:Zn = 5:1:6)", "defect": "an oxygen vacancy", "method": "Plane-wave PAW DFT in VASP 6.6.1, with the potentials In_d, Ga_d_GW, Zn, O and H, at 450 eV, in a periodic amorphous cell of about 72 metal atoms, made self-consistent at the one k-point (¼, ¼, ¼). Each run begins with a rough one in PBEsol, which in a charged cell gives a BRMIX warning, as it starts from neutral atoms. Every run is a single point at a structure that r²SCAN relaxed in our DFT code, in a cell that a learned potential had quenched. A defect's structure is a minimum from a search about one site. It needn't be the lowest there, nor its charge the stable one. The cell has one defect for about 100 O, and a uniform background cancels any charge. Its O are matched to the perfect film's by the least movement, which also names any vacant site, and a distance from the defect is from the nearest of that site and its H. r²SCAN and LAK are meta-GGAs, and HSE06 is a screened hybrid. A hyperfine coupling, as ESR or ENDOR sees it, is between the cell's one unpaired electron and a nucleus, with the atoms at rest, scalar relativity and no spin–orbit coupling. It has an isotropic (Fermi contact) part and a dipolar one, and its principal values include both. The core's polarisation is included for O, and left out for the metals. The nuclear g-factors are 5.586 for ¹H, −0.758 for ¹⁷O, 1.231 for ¹¹⁵In, 1.344 for ⁶⁹Ga and 0.350 for ⁶⁷Zn, from PySCF's table. An atom's spin is that within its own sphere, so the atoms' spins add up to less than one, and H's small sphere holds only about 37% of a neutral H atom's. The spread is the share of the atoms over which the spin lies, by the participation ratio of their spins' sizes. The pattern's standard deviation is that in field of all the ESR lines together, resolved splittings included, from the couplings of all the cell's In, Ga and H, taken as those isotopes, over all directions, at a g of 2 and in a much greater field. It isn't one line's width, and where one nucleus gives most of it, ESR may see separate lines. In, Ga and Zn count as bonded to O within 2.65, 2.35 and 2.5 Å, and to H within 2.45, 2.2 and 2.25, and H to O within 1.3.", "film's_making": "The film is modelled by 7 cubic, periodic and stoichiometric cells of 162 atoms, with no surface and no hydrogen of their own. A learned potential cooled each from a melt, at 10 K/ps from 1,900 to 700 K, at no pressure. 1 more of this film's cells was dropped for beginning to crystallise. r²SCAN relaxed the cells to zero pressure, though a cube keeps a shear stress of about 1 GPa, and aged them: it put a vacancy (neutral, and +2) or a proton at each O, or a hydride beside each metal atom, relaxed, undid that and relaxed again, and kept any form that was over 0.04 eV lower with no O–O or metal–metal bond. A wider search can still find lower ones. A sputtered or ALD film isn't made so, and its structure may differ.", "known_errors": "Such a form is almost never the stable one, and many sites have none. Of about 2,100, 99% lay over the mean of the two neighbouring charges in HSE06, and a neutral H atom by 1.7 to 3.2 eV. In eight small radicals in r²SCAN, each element's largest principal values were on average within 3% of those of PySCF with all electrons. In another, whose spin lies in a p orbital of O, r²SCAN's isotropic part there was 50% too large, and HSE06's 4%. At a Zn with spin in its d shell, the core's term that is left out can exceed the isotropic coupling. In six defects' cells in r²SCAN, four k-points moved the largest isotropic coupling by at most 3%, though in three the gap closed, so a larger cell, which wasn't tried, might not hold the electron so. LAK's and HSE06's values are at r²SCAN's structure, and would differ at their own. No second code has repeated a film.", "lab_check": "Against the largest principal values at ten nuclei, of interstitial Zn in ZnSe, H in CaF₂, muonium in MgO and the radicals ZnH, GaO and InO, HSE06's median miss was 5%, with eight within 30%, which passes our bars of 15% and three quarters. r²SCAN's was 5%, and LAK's 6%. But the only Ga and In among them, in GaO and InO, were 46 and 68% too small in HSE06, 30 and 44% in r²SCAN, and 10 and 12% in LAK. We found no measured coupling of a vacancy, or in a film.", "series": "Hyperfine couplings: oxygen vacancies in amorphous In–Ga–Zn oxide (In:Ga:Zn = 5:1:6)", "cell": {"name": "cell 6, site 130", "atoms_with_no_defect": "In30 Ga6 Zn36 O90", "side_Å": 12.75, "film's_density_g/cm³": 6.14}, "charge": "+1", "metals_about_the_vacant_site_in_the_perfect_film": "InZn2", "atoms_within_4_Å_of_the_defect_or_described_below,_by_their_numbers_in_this_cell,_xyz_in_Å": "the vacant site: 0.00 0.00 0.00; Zn 56: -1.76 -0.51 -0.58; Zn 68: -0.08 1.90 0.32; In 15: 1.50 -1.29 -1.12; O 150: -1.66 -1.97 0.87; O 126: -1.09 -1.77 -1.85; Zn 61: 0.41 -1.88 2.02; O 137: 0.86 1.80 1.99; O 146: 1.02 -2.65 0.33; O 78: 1.41 2.59 -0.78; O 118: 3.03 -0.32 -0.13; Zn 45: -2.06 -0.65 2.28; Zn 39: 2.19 1.36 -2.09; O 159: 1.60 -0.29 -2.90; O 95: -2.28 1.30 2.11; O 105: -0.47 -0.70 3.36; O 149: -1.52 3.14 -0.22; O 101: -3.50 0.24 -0.34; Zn 65: -3.03 2.00 0.44; In 7: -0.71 -3.57 -0.44; In 25: -0.59 1.46 3.57; In 1: -1.30 5.17 0.45", "about_this_form": ["In r²SCAN this form's highest filled level lies over the conduction edge or within 0.6 eV of it, so in a larger cell the band may take its electrons."], "electrons": "one more than O²⁻, OH⁻, H⁻ and H₂ need", "spin's_spread": {"r²SCAN": 0.093, "LAK": 0.083, "HSE06": 0.078}, "atom_with_the_most_spin_in_its_sphere": {"r²SCAN": "Zn 56", "LAK": "Zn 56", "HSE06": "Zn 56"}, "nuclei,_which_are_any_H_and_the_atoms_with_the_most_spin_or_contact_density": [{"nucleus": "⁶⁷Zn of atom 56", "neighbours": "O at 1.91, 1.91 and 2.05 Å; nearest metal Zn at 2.87 Å", "from_the_defect_Å": 1.92, "in_the_perfect_film": "O at 1.90, 1.92, 1.93 and 2.12 Å; nearest metal Zn at 2.77 Å", "moved_from_there_Å": 0.11, "spin_in_s,_p_and_d": {"r²SCAN": "0.034 0.039 0.012", "LAK": "0.035 0.042 0.012", "HSE06": "0.038 0.041 0.011"}, "isotropic_coupling_MHz": {"r²SCAN": 156, "LAK": 153, "HSE06": 165}, "principal_values_MHz": {"r²SCAN": [146, 151, 171], "LAK": [142, 147, 170], "HSE06": [155, 159, 181]}}, {"nucleus": "⁶⁷Zn of atom 68", "neighbours": "O at 1.92, 1.97 and 1.98 Å; nearest metal Zn at 2.87 Å", "from_the_defect_Å": 1.93, "in_the_perfect_film": "O at 1.90, 1.98, 1.99 and 2.00 Å; nearest metal Zn at 2.75 Å", "moved_from_there_Å": 0.16, "spin_in_s,_p_and_d": {"r²SCAN": "0.036 0.036 0.008", "LAK": "0.036 0.038 0.009", "HSE06": "0.039 0.038 0.007"}, "isotropic_coupling_MHz": {"r²SCAN": 163, "LAK": 157, "HSE06": 171}, "principal_values_MHz": {"r²SCAN": [155, 157, 178], "LAK": [147, 150, 173], "HSE06": [162, 165, 186]}}, {"nucleus": "¹⁷O of atom 126", "neighbours_(and_how_many_O_each_metal_has)": "Zn at 1.91 Å (3 O), Zn at 1.99 Å (4 O), Zn at 2.14 Å (4 O), In at 2.32 Å (6 O)", "from_the_defect_Å": 2.78, "in_the_perfect_film": "Zn at 1.92 Å (4 O), Zn at 1.96 Å (4 O), Zn at 2.03 Å (4 O), In at 2.27 Å (6 O)", "moved_from_there_Å": 0.17, "spin_in_s,_p_and_d": {"r²SCAN": "0.005 0.045 0.000", "LAK": "0.005 0.050 0.000", "HSE06": "0.005 0.042 0.000"}, "isotropic_coupling_MHz": {"r²SCAN": -41.7, "LAK": -44.1, "HSE06": -43.4}, "principal_values_MHz": {"r²SCAN": [-32.7, -32.8, -59.4], "LAK": [-34.9, -35.1, -62.3], "HSE06": [-34.6, -35.1, -60.6]}}, {"nucleus": "¹⁷O of atom 101", "neighbours_(and_how_many_O_each_metal_has)": "Zn at 1.91 Å (3 O), Zn at 1.98 Å (4 O), Zn at 1.98 Å (4 O), Zn at 2.07 Å (4 O)", "from_the_defect_Å": 3.52, "in_the_perfect_film": "Zn at 1.90 Å (4 O), Zn at 1.98 Å (5 O), Zn at 2.00 Å (4 O), Zn at 2.07 Å (5 O)", "moved_from_there_Å": 0.12, "spin_in_s,_p_and_d": {"r²SCAN": "0.003 0.031 0.000", "LAK": "0.003 0.033 0.000", "HSE06": "0.003 0.029 0.000"}, "isotropic_coupling_MHz": {"r²SCAN": -26.9, "LAK": -28.2, "HSE06": -28.0}, "principal_values_MHz": {"r²SCAN": [-20.6, -20.8, -39.2], "LAK": [-21.9, -22.0, -40.6], "HSE06": [-21.9, -22.2, -39.9]}}, {"nucleus": "¹¹⁵In of atom 15", "neighbours": "O at 2.04, 2.05, 2.07 and 2.17 Å; nearest metal Zn at 2.92 Å", "from_the_defect_Å": 2.27, "in_the_perfect_film": "O at 2.09, 2.09, 2.11, 2.13 and 2.29 Å; nearest metal Zn at 2.99 Å", "moved_from_there_Å": 0.24, "spin_in_s,_p_and_d": {"r²SCAN": "0.007 0.007 0.005", "LAK": "0.005 0.006 0.005", "HSE06": "0.008 0.008 0.005"}, "isotropic_coupling_MHz": {"r²SCAN": 208, "LAK": 143, "HSE06": 219}, "principal_values_MHz": {"r²SCAN": [196, 198, 230], "LAK": [131, 133, 166], "HSE06": [205, 207, 245]}}, {"nucleus": "¹¹⁵In of atom 1", "neighbours": "O at 2.15, 2.15, 2.17, 2.20, 2.20 and 2.31 Å; nearest metal In at 3.13 Å", "from_the_defect_Å": 5.35, "in_the_perfect_film": "O at 2.14, 2.14, 2.16, 2.18, 2.20 and 2.35 Å; nearest metal Zn at 3.14 Å", "moved_from_there_Å": 0.05, "spin_in_s,_p_and_d": {"r²SCAN": "0.004 0.002 0.001", "LAK": "0.003 0.002 0.001", "HSE06": "0.004 0.002 0.001"}, "isotropic_coupling_MHz": {"r²SCAN": 110, "LAK": 91, "HSE06": 100}, "principal_values_MHz": {"r²SCAN": [108, 108, 115], "LAK": [89, 89, 96], "HSE06": [97, 98, 104]}}], "ESR_pattern's_standard_deviation_mT": {"whole": {"r²SCAN": 30.9, "LAK": 22.4, "HSE06": 29.7}, "without_the_nucleus_that_adds_most": {"r²SCAN": 22.3, "LAK": 16.8, "HSE06": 19.3}}, "run_times": ["r²SCAN single point with spin, and hyperfine couplings, in VASP (161 atoms): 3,149 s on 16 vCPUs (AMD EPYC).", "LAK single point with spin, and hyperfine couplings, in VASP (161 atoms): 2,953 s on 16 vCPUs (Intel Xeon).", "HSE06 single point with spin, and hyperfine couplings, in VASP (161 atoms): 2,293 s on 32 vCPUs (Intel Xeon)."]}